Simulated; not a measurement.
{"formula": "Sc2Mg", "space_group": "I4/mmm", "property": "magnetic ground state among collinear orders", "method": {"name": "r²SCAN", "program": "dft", "known_error": "On metals with no moment on V to Ni or in an f shell in our tests, it told rightly whether a magnet has a net moment or is an antiferromagnet in 4 of 7, gave moments to 7 of 18 that have no magnetic order, and made weak magnets' moments several times too large. Its competing phases and elements may have used any of our builds. Put on one zero, their energies agreed within 0.13 meV per atom in nine of ten, but about one magnetic run in fifty ended in another state."}, "notes": ["The moments are spins alone, and a site's is that within a sphere whose radius is about 0.4 of its atom's shortest bond.", "r²SCAN can give a metal moments that are too large, or that the real one lacks, and can choose the wrong order."], "caution": "Some of these results are doubtful; see the notes after them.", "structure": {"cell": {"a": 3.32, "c": 13.118}, "sites": [["Sc", "4e", 0, 0, 0.3335], ["Mg", "2a", 0, 0, 0]], "relaxed_in": "r²SCAN", "starting_structure": "a calculated one from the Alexandria database"}, "values": {"magnetic_order": "ferromagnetic", "kind_of_order_is_decided_in_this_method": true, "net_moment_μB_per_formula_unit": 1.14, "magnetisation_T": 0.18, "site_moments_μB": {"Sc": 0.38}, "spin_polarisation_at_fermi_level_percent": -25, "list_of_orders": [{"order": "parallel spins", "energy_meV_per_magnetic_atom": 0}, {"order": "spins opposed in none of the Sc–Sc pairs at 3.23 Å and all at 3.98 Å", "energy_meV_per_magnetic_atom": 3.6}, {"order": "spins opposed in half of the Sc–Sc pairs at 3.23 Å and none at 3.98 Å (0.2 μB on Sc)", "energy_meV_per_magnetic_atom": 22}, {"order": "spins opposed in half of the Sc–Sc pairs at 3.23 Å and all at 3.98 Å (0.2 μB on Sc)", "energy_meV_per_magnetic_atom": 28}]}, "ground_state": {"method": "r²SCAN", "program": "dft", "energy_above_hull_meV_per_atom": 0}, "notes_on_the_results": {"notes": ["By their coarse meshes of k-points, the list's energies can be several meV off.", "The polarisation is averaged over about 0.1 eV, and is negative since it favours the minority spin.", "The crystal's relaxation moved far from the starting structure.", "The crystal's relaxation began in space group C2/m with 6 atoms in the primitive cell, and ended within 0.03 Å of the higher symmetry of space group I4/mmm.", "This is the lowest state found from 38 collinear starts. The list's distances and energies, per Sc, are from rougher runs with fewer k-points, on one structure from earlier in the search, far from the final one. With the two compared states relaxed and with the full k-points, the best other state lies 16.2 meV per Sc higher."]}}